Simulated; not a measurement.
{"formula": "Ti2Ir5ZnB2", "space_group": "P4/mbm", "property": "relaxed structure and formation energy", "method": {"name": "r²SCAN", "program": "our DFT code", "known_error": "On alloys and other crystals with few anions or none in our tests, it missed measured formation enthalpies by 0.05 eV per atom and volumes by 1.5% on average. Its competing phases and elements may have used any of our builds. Put on one zero, their energies agreed within 0.13 meV per atom in nine of ten, but about one magnetic run in fifty ended in another state."}, "notes": ["A learned potential took the relaxation's first steps, and DFT finished it. No distortion of lower symmetry was looked for, except any that an order of spins or orbitals brings, so the crystal may be unstable against one.", "The values with spin–orbit coupling rest on a further run, with no atom moved and the spins started along c. All the others leave it out. In our tests on six compounds, our DFT code and VASP differed by 0.01 eV per atom on average in the coupling's effect on the formation energy.", "The hull is built from a list of measured and predicted phases of these elements, in the same method. Most of those were relaxed by a learned potential and then loosely by DFT, which in a few left the potential's cell as it was.", "In our tests the cohesive energies of 22 transition metals missed by 0.4 eV per atom on average, and a compound carries its elements' errors in proportion.", "The states at the Fermi level are averaged over about 0.1 eV.", "A label such as Ir1 counts that element's sites, in the structure's order.", "Our list of phases has no other structure of this formula, so none was compared."], "caution": "Some of these results are doubtful; see the notes after them.", "structure": {"cell": {"a": 9.248, "c": 2.981}, "sites": [["Ti", "4g", 0.1765, 0.6765, 0], ["Ir", "2c", 0, 0.5, 0.5], ["Ir", "8j", 0.071, 0.2154, 0.5], ["Zn", "2a", 0, 0, 0], ["B", "4g", 0.3738, 0.8738, 0]], "relaxed_in": "r²SCAN", "before_relaxation": {"source": "a calculated one from the Alexandria database", "space_group": "P4/mbm", "cell": {"a": 9.31, "c": 3.008}, "sites": [["Ti", "4g", 0.1766, 0.6766, 0], ["Ir", "2c", 0, 0.5, 0.5], ["Ir", "8j", 0.0707, 0.2156, 0.5], ["Zn", "2a", 0, 0, 0], ["B", "4g", 0.3739, 0.8739, 0]]}}, "values": {"formation_energy_eV_per_atom": -0.716, "energy_above_hull_meV_per_atom": 30, "cohesive_energy_eV_per_atom": 6.6, "band_gap_eV": 0.0, "states_at_fermi_level_per_eV_per_atom": 0.2, "unenhanced_sommerfeld_coefficient_mJ_per_K2_per_mol_of_atoms": 0.48, "density_g_per_cm3": 14.9, "volume_Å3_per_atom": 12.75, "magnetic_order": "antiferromagnetic", "kind_of_order_is_decided_in_this_method": false, "net_moment_μB_per_formula_unit": 0.0, "formation_energy_with_spin_orbit_eV_per_atom": -0.697, "band_gap_with_spin_orbit_eV": 0.0, "states_at_fermi_level_with_spin_orbit_per_eV_per_atom": 0.22, "dimensions_of_bonding": 3, "is_polar": false, "nearest_neighbours_Å": {"Ir–B": 2.15, "Ir–Zn": 2.57, "Ti–B": 2.58}, "neighbours": {"Ti": "3 B (1 at 2.58 and 2 at 2.84 Å), 10 Ir (2 at 2.75, 4 at 2.79 and 4 at 2.91 Å) and 2 Ti at 2.98 Å", "Ir1": "4 B at 2.22 Å, 6 Ir (4 at 2.71 and 2 at 2.98 Å) and 4 Ti at 2.75 Å", "Ir2": "2 B at 2.15 Å (88° apart), 2 Zn at 2.57 Å, 6 Ir at 2.71 to 2.98 Å and 4 Ti (2 at 2.79 and 2 at 2.91 Å)", "Zn": "8 Ir at 2.57 Å and 2 Zn at 2.98 Å", "B": "6 Ir (4 at 2.15 and 2 at 2.22 Å) and 3 Ti (1 at 2.58 and 2 at 2.84 Å)"}, "shortest_distances_of_other_pairs_Å": {"Ti–Zn": 3.41}, "lowest_mixture_of_other_formulas": [{"formula": "Ti4Ir12B", "space_group": "P4/mmm", "share_of_atoms": 0.583, "formation_energy_eV_per_atom": -0.791, "structure_is_from": "our own calculations"}, {"formula": "Ir2Zn2B", "space_group": "Cmcm", "share_of_atoms": 0.199, "formation_energy_eV_per_atom": -0.334, "structure_is_from": "the Materials Project"}, {"formula": "TiB2", "space_group": "P6/mmm", "share_of_atoms": 0.189, "formation_energy_eV_per_atom": -1.115, "structure_is_from": "the Materials Project"}, {"formula": "Ir4Zn9", "space_group": "I4/mmm", "share_of_atoms": 0.029, "formation_energy_eV_per_atom": -0.305, "structure_is_from": "our own calculations"}], "energy_above_that_mixture_meV_per_atom": 30}, "notes_on_the_results": {"notes": ["The formation energy is relative to ω-Ti (lower in r²SCAN than its usual form), fcc Ir, hcp Zn and α-rhombohedral B.", "The magnetic order is undecided, since the lowest states are too close to rank with confidence. DFT often gives a metal weak moments that the real one lacks, so this one's may not be real.", "Its electrons could fill whole bands, but these overlap the next by at least 1.41 eV."]}, "run_times": {"relaxation_and_ground_state": ["The learned potential PET-MAD, first guess at the structure, which DFT may not use (20 atoms): 13 s on 4 vCPUs (AMD EPYC).", "Our DFT code, r²SCAN single point, 2 runs (20 atoms): 22 s (162 k-points, light settings) and 26 s (32 k-points, spin-polarised) on 4 vCPUs (Intel Xeon).", "Our DFT code, r²SCAN single point, 11 runs (spin-polarised): from 12 s (20 atoms, 180 k-points, light settings) to 1.8 min (20 atoms, 352 k-points) on 16 vCPUs, summing to 7.5 min.", "Our DFT code, r²SCAN relaxation, 4 runs (20 atoms, spin-polarised): from 53 s (144 k-points, 6 steps) to 2.8 min (352 k-points, 4 steps) on 16 vCPUs (Intel Xeon), summing to 7.2 min.", "Our DFT code, r²SCAN single point, 5 runs (40 atoms, spin-polarised, light settings): from 30 s to 1.9 min (both of those: 81 k-points) on 16 vCPUs, summing to 4.9 min.", "Our DFT code, r²SCAN single point with band energies (20 atoms, 352 k-points, bands at 174 k-points, spin-polarised): 64 s on 16 vCPUs (AMD EPYC).", "Our DFT code, r²SCAN single point with density of states (20 atoms, 108 k-points, 864-point k-mesh for the density of states, spin-polarised): 76 s on 16 vCPUs (Intel Xeon).", "Our DFT code, r²SCAN+SOC single point with density of states (20 atoms, 108 k-points, 864-point k-mesh for the density of states): 2.3 min on 16 vCPUs (AMD EPYC).", "Together these used 6.5 vCPU-hours."]}}